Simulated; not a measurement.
{"fragment": "acac", "formula": "C5H7O2", "abbreviations": {"acac": "acetylacetonate, C5H7O2"}, "face": "NiSi₂(111)", "about": "Part of a network of reactions for the thermal atomic layer deposition of NiSi2 on itself. The slab was cut from the crystal at rev-vdW-DF2's lattice (a = 5.437 Å), and is 10.9 Å thick, with its lowest 50% of atoms held and Si outermost. In rev-vdW-DF2 it had the lowest surface energy of 18 endings of 9 low-index faces that aren't polar, each in its smallest cell, at chemical potentials midway between those of the film's equilibria with its two neighbouring solids. In rev-vdW-DF2's tests of this slab with Cl, CO and an adatom, a finer k-mesh than the energies' moved an energy of adsorption by up to 0.02 eV (2.5%), a wider cell (where the site was the same) by 0.009 eV (1.1%), and more held layers by 0.01 eV (1.2%), where the percentages are of those energies' mean size.", "method": "Plane-wave PAW DFT. rev-vdW-DF2 made the structures and vibrations, from starts that learned potentials proposed, and r²SCAN+rVV10, optB88-vdW and RPBE are single points on those structures. optB88-vdW is close kin to rev-vdW-DF2, so their agreement shows little, and RPBE has no dispersion, so it binds large fragments too weakly. A star marks what is adsorbed. Each fragment is alone in its cell on a clean face, where a film that grows is crowded and rough. Energies are electronic, with no zero-point energy unless they say so. The slab is Ni36Si72, with its lowest 54 atoms held, in a cell of 1.15 nm² by 27.5 Å, with a dipole correction. Its k-mesh is 2×2 shifted for structures and 3×3 shifted for energies, which are extrapolated from a Gaussian smearing of 0.2 eV. Each energy had a search for lower electronic states. rev-vdW-DF2's also tested for a magnet, and the other methods have spin only where it found one. Free molecules and solids were relaxed in rev-vdW-DF2 too, in cells and meshes of their own, and each method has one cutoff for them and the slab. Atoms count as bonded within 1.22 times the sum of their covalent radii plus 0.1 Å, and hollows of different stacking aren't told apart. Wavenumbers are with the slab held still, so by the reduced mass the stretch of a bond to one of its atoms is too low, by up to about half where that atom is much the lighter.", "search": "The learned potential PET-MAD relaxed 112 starts, which were made by docking it at random sites. It then tried 96 changes to the lowest. Another learned potential relaxed 144 more starts. DFT relaxed 4 of the proposed structures.", "known_errors": ["Against 9 binding energies of H, O and small molecules on Ru, Rh and Ir, derived from measurements, the mean absolute error was 0.33 eV (29% of the mean size) in rev-vdW-DF2, 0.49 (43%) in r²SCAN+rVV10, 0.33 (29%) in optB88-vdW and 0.29 (25%) in RPBE. In rev-vdW-DF2, all of them were too strong. RPBE's error is mostly that of NH₃ and two alkanes, which it binds too weakly or not at all. In rev-vdW-DF2, 7 differences between them of over 0.2 eV (0.61 on average) were 25% off, and 100% had the right sign. So rev-vdW-DF2 missed our pass mark (0.2 eV and 25%, with differences under 50% off and 85% right in sign). Trends between faces are barely tested. No measured case had a halogen, a precursor or a large ligand, or was on Mo or a compound.", "A random 75 early fragments were searched again, about three times as hard and from another seed. In rev-vdW-DF2 that found a state over 0.1 eV lower (3% of a mean formation energy) in 6 of them, by at most 0.8 eV. The larger ones among them had had about 50 to 65 starts on PET-MAD, where later ones have 112."], "formation_energy_eV": {"reaction": "5 CH4(g) + 2 H2O(g) → acac* + 8.5 H2(g)", "rev-vdW-DF2": 4.03, "r²SCAN+rVV10": 4.54, "optB88-vdW": 3.78, "RPBE": 5.88, "range": "2.10 eV, 46% of their mean size (0.76 eV without RPBE)", "signs": "agree"}, "in_rev-vdW-DF2": {"bonded": "O to 1 Si (×2)", "bonds_to_the_slab_Å": {"O6–Si(s)": [1.75], "O14–Si(s)": [1.75]}, "own_bonds_Å": {"C1–C5": 1.49, "C5–O6": 1.31, "C5–C7": 1.4, "C7–C9": 1.4, "C9–C10": 1.49, "C9–O14": 1.31}, "bader_charge_e": -1.07, "bader_charges_e": {"C1": 0.01, "C5": 0.69, "O6": -1.34, "C7": -0.01, "C9": 0.69, "C10": 0.01, "O14": -1.34}, "work_function_eV": {"clean": 4.74, "with_it": 3.65}, "largest_move_of_a_slab_atom_Å": 0.14, "poses_and_their_eV_above_it_on_the_structures_mesh": [["O to 1 Si (×2)", 0.0], ["C to 1 Si; O to 1 Si (×2)", 0.05], ["C to 1 Si; O to 1 Si (×2)", 0.08]], "structure_Å": "C1 0.00 0.00 3.21; H2 -0.28 -1.05 3.36; H3 0.78 0.01 2.42; H4 0.42 0.42 4.13; C5 -1.16 0.77 2.70; O6 -1.83 0.23 1.71; C7 -1.48 2.04 3.20; H8 -0.88 2.38 4.05; C9 -2.42 2.96 2.71; C10 -2.50 4.34 3.23; H11 -1.93 4.49 4.15; H12 -3.55 4.64 3.38; H13 -2.10 5.02 2.45; O14 -3.23 2.66 1.72; Si(s) -1.61 -0.19 0.03; Si(s) -3.47 3.03 0.03"}, "run_times": ["a search for a fragment's poses with the learned potential PET-MAD (122 atoms): 1,115 s on 16 vCPUs (Intel Xeon).", "relaxations with a learned potential, and not DFT (122 atoms): 24 s on one shared H100.", "rev-vdW-DF2 relaxation of a slab, 5 runs (108 to 122 atoms): 33 to 1,282 s each on 16 vCPUs (AMD EPYC, Intel Xeon).", "rev-vdW-DF2 single point on a slab, with a search for lower electronic states, 3 runs (108 to 122 atoms): 26 to 305 s each on 16 vCPUs (AMD EPYC).", "r²SCAN+rVV10 single point on a slab, with a search for lower electronic states, 2 runs (108 to 122 atoms): 128 to 392 s each on 16 vCPUs (AMD EPYC).", "optB88-vdW single point on a slab, with a search for lower electronic states, 2 runs (108 to 122 atoms): 47 to 115 s each on 16 vCPUs (AMD EPYC, Intel Xeon).", "RPBE single point on a slab, with a search for lower electronic states, 2 runs (108 to 122 atoms): 45 to 115 s each on 16 vCPUs (AMD EPYC, Intel Xeon).", "rev-vdW-DF2 force constants of an adsorbate by finite differences in the DFT code, 3 runs (122 atoms): 331 to 507 s each on 16 vCPUs (AMD EPYC)."]}